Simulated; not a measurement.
{"formula": "Cr23C6", "space_group": "Fm-3m", "property": "vacancy", "of": {"defect": "C vacancy", "charge": 0}, "method": {"name": "r²SCAN supercell, relaxed in a fixed cell", "program": "dft", "known_error": "In 25 pure metals the vacancy's energy was 0.3 eV from the measured one on average and up to 1.1 eV off; no alloy or metallic compound was checked, and of magnetic compounds only two oxides, whose O vacancies were 0.3 and 0.9 eV too high."}, "notes": ["The remaining notes are on the crystal's structure and ground state.", "r²SCAN puts the magnetic metals Cr, Fe and Co too low in energy beside many of their compounds, so one that has been made can seem unstable, most of all where that element is among its competing phases.", "r²SCAN can give a metal moments that are too large, or that the real one lacks, and can choose the wrong order."], "caution": "The crystal's structure or ground state is in some doubt; see the notes after the results.", "values": {"formation_energy_with_its_atom_put_in_its_element_eV": null, "element_as": null, "change_of_net_moment_muB": null}, "structure": {"cell": {"a": 10.715}, "sites": [["Cr", "4a", 0, 0, 0], ["Cr", "8c", 0.25, 0.25, 0.25], ["Cr", "32f", 0.3824, 0.3824, 0.3824], ["Cr", "48h", 0, 0.17, 0.17], ["C", "24e", 0.2733, 0, 0]], "relaxed_in": "r²SCAN", "starting_structure": "a measured one from the Crystallography Open Database"}, "ground_state": {"method": "r²SCAN", "program": "dft", "energy_above_hull_meV_per_atom": 95, "magnetic_order": "ferrimagnetic", "kind_of_order_is_decided_in_this_method": false}, "notes_on_the_results": {"notes": ["Its energy isn't settled. The relaxation of its likeliest form didn't finish, and that may lie lower than the rest. In a supercell of 116 atoms that repeats every 10.7 Å, the calculation gave 2.20 eV for the vacancy on C, against graphite (space group P6_3/mmc). The cell's net moment changed by +0.65 μB. A lone vacancy's energy in this crystal may be very different, so nothing here counts as a value. A learned potential (PET-OMat) gave DFT its first guess.", "The remaining notes are on the crystal's structure and ground state.", "The magnetic order is undecided, since most of the net moment is that of Cr spins, alone or in chains or layers, on which the other spins' couplings largely cancel, and no order was obtained that differs only in that these alternate.", "In its magnetic order, a distortion strains the crystal by up to 0.3% and shifts atoms by up to 0.07 Å, which is averaged out in the structure that is given."]}, "run_times": {"this_property": ["Choice of a supercell: 1 s on 16 vCPUs (AMD EPYC).", "The learned potential PET-OMat, relaxations of a supercell with a vacancy (115 atoms, 6 defect positions): 73 s on 16 vCPUs (AMD EPYC).", "r²SCAN relaxation in a fixed cell, with its SCF unconverged, 2 runs (115 atoms, 18 k-points, spin-polarised): 2.3 to 5.0 h each on 16 vCPUs (AMD EPYC).", "r²SCAN relaxation in a fixed cell, out of memory (115 atoms, 18 k-points, spin-polarised): 7 s on 32 vCPUs (Intel Xeon).", "r²SCAN relaxation in a fixed cell, 6 runs (18 k-points, spin-polarised): from 11 min (116 atoms, 5 steps) to 20 min (115 atoms, 9 steps) on 16 vCPUs (AMD EPYC), summing to 90 min.", "r²SCAN single point, 7 runs (spin-polarised): from 75 s (29 atoms, 72 k-points) to 9.7 min (115 atoms, 18 k-points) on 16 vCPUs (AMD EPYC), summing to 47 min.", "r²SCAN single point, 3 runs (115 atoms, 150 k-points, spin-polarised): 43 to 58 min each on 32 vCPUs (Intel Xeon), summing to 2.6 h.", "Together these used 235 vCPU-hours.", "Its runs, timed or not, include those on the perfect crystal, but not any shared ones behind its element's energy."]}}